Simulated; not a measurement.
{"material": "amorphous Ti₅₄Si₄₆ oxide", "family": "optical oxide films and glasses", "design": {"base": "Ti", "second": "Si", "second_percent": 46, "third": null, "third_percent": 0, "fourth": null, "fourth_percent": 0}, "nominal_atomic_percent": {"O": 66.67, "Si": 15.33, "Ti": 18.0}, "method": "The learned potential PET-MAD-S 1.6 cooled 6 melts of about 100 atoms (starting temperature 3400 to 4200 K) at 76 to 93 K/ps, with its pressure corrected to DFT's, to 45% of their starting temperature, and then to 300 K in a few ps. r²SCAN+rVV10 then relaxed each glass's atoms and volume at 0 K. Springs kept the hot anions from pairing. So fast a quench leaves more disorder than a real glass has, and the composition may really crystallise or unmix. VASP then calculated the cells in r²SCAN+rVV10 at one k-point, without spin. A cell counts as relaxed if no force is over 0.15 eV/Å. A learned potential proposes how the ions follow a strain or a field, and directions in which it slides are pinned. That can leave one cell's modulus a fifth too high. The moduli are Voigt's averages, an upper bound. Neighbours are counted within 1.32 times the cation's usual distance to its three nearest anions, and their means are over the cations. The mean bond length averages each kind of bond's median. The formation energy is from the elements' crystals and molecules, whose runs had their own cutoff and k-meshes, with no correction. The electrons' responses are plain r²SCAN's. The spectrum is of independent electrons on a finer mesh, with the empty bands raised by HSE06's shift. Tauc's line is fitted where α is 30,000 to 200,000 per cm, and no gap is given where it ends well below the cells' lowest transitions. The index is at 633 nm, from ε∞ in a finite field, with that spectrum's dispersion.", "check_against_measurements": {"summary": "Against measurements on dense films and bulk glasses of oxides and oxynitrides, this method's mean error, and its root-mean-square error in a change, were: density 1% low and 5% (45 cases); Young's modulus 18% low and 21% (29 cases); index 1% high and 3% (34 cases); dielectric constant κ 3% low and 37% (76 cases); Tauc gap 13% low and 23% (31 cases, and 1 with no value). Over amorphous materials of all sorts, they were 1% high and 2% for 50 bond lengths, and 1% high and 13% for 53 coordination numbers. No formation energy or thermal conductivity was compared.", "properties": {"density": {"bar": "met", "least_change_taken_as_resolved": "12%"}, "Young's modulus": {"bar": "missed, with an error in a change of 21% (23% among films), against a bar of 11% and 64% for predicting no change", "least_change_taken_as_resolved": "26%"}, "refractive index": {"bar": "missed, with an error in a change of 4.1% among films, against a bar of 3.5% and 19% for predicting no change", "least_change_taken_as_resolved": "7%"}, "dielectric constant κ": {"bar": "missed, with an error in a change of 37% (45% among films), against a bar of 15% and 90% for predicting no change", "least_change_taken_as_resolved": "57%"}, "Tauc gap": {"bar": "missed, with an error in a change of 23%, against a bar of 9% and 39% for predicting no change", "least_change_taken_as_resolved": "26%"}, "mean bond length": {"bar": "missed, with an error in a change of 2.7% among films, against a bar of 2% and 22% for predicting no change", "least_change_taken_as_resolved": "4%"}, "mean coordination number": {"bar": "missed, with an error in a change of 13% (15% among films), against a bar of 10% and 69% for predicting no change", "least_change_taken_as_resolved": "17%"}}}, "density_g_per_cm3": {"mean": 2.946, "standard_error": 0.047, "cells": 6}, "youngs_modulus_gpa": {"mean": 72.918, "standard_error": 4.344, "cells": 5}, "refractive_index": {"mean": 1.875, "standard_error": 0.018, "cells": 4}, "static_dielectric_constant": {"mean": 10.172, "standard_error": 0.285, "cells": 4}, "tauc_gap_ev": {"mean": 4.42, "standard_error": 0.072, "cells": 4}, "mean_coordination": {"mean": 4.63, "standard_error": 0.042, "cells": 6}, "mean_bond_length_angstrom": {"mean": 1.779, "standard_error": 0.008, "cells": 6}, "formation_energy_ev_per_atom": {"mean": -3.106, "standard_error": 0.004, "cells": 6}, "reuss_lower_bound_on_youngs_modulus_gpa": 63.047, "neighbours": {"O": {"Si": {"number": 0.925, "median_distance_angstrom": 1.623}, "Ti": {"number": 1.39, "median_distance_angstrom": 1.883}}, "Si": {"O": {"number": 4.022, "median_distance_angstrom": 1.623}}, "Ti": {"O": {"number": 5.148, "median_distance_angstrom": 1.883}}}, "spectrum": {"note": "Near and below the gap it includes the defect states that so fast a quench leaves.", "photon_energy_ev": [3.4, 3.9, 4.4, 4.9, 5.4, 5.9, 6.4, 6.9, 7.4], "epsilon_2": [0.0, 0.0, 0.021, 0.514, 2.018, 3.378, 3.72, 3.296, 3.033]}, "notes_on_the_results": {"remarks": ["Cell 1 gave no elastic constants. They came out unstable, which this method's noise can cause.", "HSE06's highest filled and lowest empty levels at Γ, which may be a defect's, lie 4.15, 4.51, 4.38, 4.33 eV apart in the cells. It puts the six levels on each side of the gap 1.24 eV further apart, on average, than r²SCAN does.", "Tauc's line is fitted to the cells' mean r²SCAN spectrum of independent electrons, raised by that much, where α is 30,000 to 200,000 cm⁻¹. α first reaches 10,000 cm⁻¹ at 4.55 eV and 100,000 cm⁻¹ at 5.10 eV.", "The cells' own indices are 1.893, 1.909, 1.870, 1.827, and those cells' mean density is 2.924 g/cm³."]}, "run_times": ["melt and quench on the learned potential PET-MAD-S 1.6 (with VASP's single points, to correct its pressure), 6 runs (99 to 102 atoms): 6,993 to 8,351 s each on 4 vCPUs (AMD EPYC).", "r²SCAN+rVV10 relaxation in VASP, 6 runs (99 to 102 atoms): 423 to 2,712 s each on 16 vCPUs (AMD EPYC, Intel Xeon).", "r²SCAN response to a field in VASP, 4 runs (99 to 102 atoms): 968 to 2,473 s each on 16 vCPUs (AMD EPYC, Intel Xeon).", "r²SCAN response to a field in VASP (again, by damped steps, as the Born charges had missed their sum rule) (99 atoms): 2,591 s on 16 vCPUs (AMD EPYC).", "r²SCAN+rVV10 force constants in VASP, 4 runs (99 to 102 atoms): 615 to 2,244 s each on 16 vCPUs (AMD EPYC, Intel Xeon).", "r²SCAN+rVV10 elastic constants in VASP, with no result: 1,376 s on 16 vCPUs (AMD EPYC).", "HSE06 levels in VASP, 4 runs (99 to 102 atoms): 164 to 262 s each on 16 vCPUs (AMD EPYC, Intel Xeon).", "r²SCAN optical spectrum in VASP, 4 runs (99 to 102 atoms): 568 to 1,142 s each on 16 vCPUs (AMD EPYC, Intel Xeon).", "r²SCAN+rVV10 elastic constants in VASP, 5 runs (99 to 102 atoms): 945 to 2,068 s each on 16 vCPUs (AMD EPYC, Intel Xeon)."]}